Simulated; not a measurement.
{"formula": "InTe", "space_group": "R3m", "property": "orbital make-up of the electronic states", "method": {"name": "r²SCAN+rVV10, with Löwdin's projections of the states", "program": "our DFT code", "known_error": "In our tests on 61 crystals, our DFT code and VASP agreed within 0.05 eV on a centre and 1 point on a share nine times in ten, but another choice of orbitals often changes a share by 10 to 60% of itself, and typically moves a centre by 0.1 eV, or by 0.3 for an early metal's d and 0.7 for a metal's p."}, "notes": ["Our DFT code projects the states on free atoms' orbitals, made orthogonal by Löwdin's method, and our own script averages over energy, so counts and shares are approximate.", "A shell's centre is the mean energy of the middle 80% of its filled states, over all its element's atoms, and its marks are the means around their 10% and 90% points. Its count includes its share of the bonds, so a formally empty shell has one too.", "Energies are from the valence-band top, and states are counted down to −17 eV. A shell may have gaps between its marks, so its centre is a mean and needn't be a level. Weight in a distant band can pull a mark far out, and the centre too.", "The shares of the highest filled and the lowest empty state are means over any states that are degenerate with them. Those within 0.3 eV can differ, since a flatter band nearby can outweigh that state.", "The rest of the states lies in shells that aren't named, such as most elements' outer s, or in no orbital, as between the atoms.", "These states are calculated without spin–orbit coupling, which would split In 5p and Te 5p.", "The remaining notes are on the crystal's structure and ground state.", "Without spin–orbit coupling, a narrow gap in r²SCAN+rVV10 of a compound of Sb, Te, Hg or Tl can be too wide as well as too narrow."], "structure": {"cell": {"a": 4.312, "c": 26.659}, "sites": [["In", "3a", 0, 0, 0], ["In", "3a", 0, 0, 0.1042], ["Te", "3a", 0, 0, 0.2816], ["Te", "3a", 0, 0, 0.4894]], "relaxed_in": "r²SCAN+rVV10", "starting_structure": "a calculated one from the Open Quantum Materials Database"}, "values": {"filled_shells": {"In 5s": {"electrons_per_atom": 1.2, "centre_eV": -5.99, "lower_mark_eV": -9.9, "upper_mark_eV": -3.1}, "In 5p": {"electrons_per_atom": 1.8, "centre_eV": null, "lower_mark_eV": null, "upper_mark_eV": -1.6}, "Te 5s": {"electrons_per_atom": 1.7, "centre_eV": -11.33, "lower_mark_eV": -12.2, "upper_mark_eV": -7.5}, "Te 5p": {"electrons_per_atom": 4.3, "centre_eV": -2.8, "lower_mark_eV": -5.6, "upper_mark_eV": -1.4}}, "shares_within_0.3_eV_of_the_valence_band_top_percent": {"Te 5p": 71, "In 5p": 20, "In 5s": 5, "Te 5s": 2, "the rest": 2}, "shares_within_0.3_eV_of_the_conduction_band_bottom_percent": {"In 5s": 43, "Te 5p": 34, "In 5p": 12, "Te 5s": 4, "the rest": 6}, "shares_of_the_highest_filled_state_percent": {"Te 5p": 72, "In 5p": 21, "In 5s": 3, "Te 5s": 2, "the rest": 2}, "shares_of_the_lowest_empty_state_percent": {"In 5s": 44, "Te 5p": 33, "In 5p": 12, "Te 5s": 4, "the rest": 6}}, "ground_state": {"method": "r²SCAN+rVV10", "program": "our DFT code", "energy_above_hull_meV_per_atom": 0, "magnetic_order": "none"}, "notes_on_the_results": {"notes": ["Part of In 5p lies far down, among the s bands, which pull its lower mark down to −11.4 eV, and can pull its centre too, which comes out at −4.04 eV, so neither is given as a value."]}, "run_times": {"this_property": ["Our DFT code, r²SCAN+rVV10 single point with density of states (4 atoms, 8×8×8 k-mesh, 15×15×15 k-mesh for the density of states): 24 s on 16 vCPUs (AMD EPYC)."]}}